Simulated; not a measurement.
{"material": "amorphous Sb₅₅Ga₁₁Se₁₈Te₁₆", "nominal_atomic_percent": {"Ga": 11.0, "Sb": 55.0, "Se": 18.0, "Te": 16.0}, "how_its_cells_were_made": "A learned potential (a NEP) cooled 6 melts of about 100 atoms (starting temperature 1200 K) at 0.7 to 2.1 K/ps, under 0.3 GPa, and another, PET-MAD, annealed them. VASP, in r²SCAN+rVV10 without spin, then relaxed each glass's atoms and volume at 0 K. The melts were cooled under a load, which was chosen to bring six trial glasses near their measured densities. So fast a quench leaves more disorder than a real glass has, and the composition may really crystallise or unmix.", "cell": "Number 3 of 6. One cell's values scatter about the glass's.", "atoms_in_the_cell": {"Ga": 11, "Sb": 55, "Se": 18, "Te": 16}, "structure": {"method": "A learned potential's quench, last relaxed in r²SCAN+rVV10 by our DFT code.", "cubic_cell_side_angstrom": 14.625, "positions_angstrom": {"Ga": [[12.6, 2.43, 6.93], [10.99, 11.36, 4.21], [1.25, 1.69, 4.64], [4.27, 1.7, 6.93], [3.78, 13.76, 4.27], [13.36, 11.71, 1.42], [12.4, 0.27, 3.75], [3.14, 6.28, 2.78], [14.03, 11.08, 5.18], [5.68, 14.51, 0.61], [4.26, 2.78, 3.23]], "Sb": [[5.66, 12.42, 7.56], [14.16, 12.82, 12.49], [10.62, 8.74, 7.23], [7.3, 7.83, 4.66], [10.56, 7.49, 9.96], [10.42, 5.6, 13.66], [2.29, 10.21, 14.48], [3.71, 5.36, 6.48], [7.31, 1.04, 9.55], [8.08, 9.94, 6.49], [2.75, 6.89, 8.97], [8.81, 3.59, 9.76], [14.35, 9.13, 10.54], [4.71, 2.25, 11.65], [14.02, 3.56, 13.7], [13.97, 5.01, 1.59], [1.51, 6.73, 0.69], [3.89, 3.74, 13.96], [4.24, 10.13, 8.69], [3.06, 8.95, 4.84], [0.11, 8.05, 7.84], [14.61, 8.14, 2.71], [12.16, 4.55, 10.29], [1.1, 2.7, 9.82], [8.8, 5.23, 1.4], [9.81, 1.19, 11.02], [9.9, 2.52, 7.22], [8.34, 1.59, 13.46], [10.75, 14.34, 0.58], [10.38, 13.33, 9.11], [10.93, 3.44, 2.26], [13.99, 6.02, 12.05], [1.94, 5.12, 11.18], [11.61, 9.98, 10.8], [3.24, 11.54, 10.97], [11.96, 11.07, 8.18], [1.74, 1.84, 14.2], [6.06, 11.37, 2.0], [8.63, 14.59, 7.18], [8.74, 6.08, 6.46], [11.02, 2.42, 14.17], [12.24, 7.22, 0.71], [5.45, 8.27, 12.33], [7.69, 3.55, 5.63], [10.17, 7.33, 2.84], [6.28, 7.25, 0.61], [8.37, 12.17, 12.98], [2.61, 8.87, 11.89], [5.8, 3.71, 7.83], [1.41, 6.61, 4.84], [9.77, 9.67, 13.65], [13.24, 1.86, 10.98], [6.65, 8.92, 9.77], [0.55, 11.89, 9.96], [8.74, 7.45, 12.17]], "Se": [[1.49, 13.97, 4.82], [5.1, 7.83, 6.31], [4.0, 13.17, 1.88], [12.45, 13.04, 5.33], [11.07, 11.27, 1.85], [13.49, 2.28, 4.64], [10.87, 13.14, 12.83], [7.65, 13.39, 1.49], [2.17, 2.86, 6.52], [8.1, 9.06, 1.09], [12.23, 9.41, 4.91], [4.81, 11.78, 5.16], [8.72, 11.73, 4.75], [5.06, 5.01, 3.62], [5.2, 1.05, 4.72], [1.96, 2.78, 2.62], [2.11, 1.02, 11.66], [4.47, 8.41, 2.23]], "Te": [[7.2, 3.93, 12.43], [1.36, 10.44, 6.89], [5.81, 2.44, 1.14], [9.91, 1.12, 3.54], [8.0, 11.86, 10.17], [1.94, 12.98, 13.91], [3.7, 14.25, 8.43], [5.62, 6.22, 10.21], [5.25, 10.94, 13.94], [13.13, 0.38, 8.49], [0.81, 10.95, 2.9], [13.87, 10.3, 13.87], [11.05, 5.53, 4.89], [13.71, 4.61, 7.93], [5.48, 14.32, 12.63], [13.55, 14.38, 1.38]]}}, "density": {"method": "The volume that VASP's r²SCAN+rVV10 gave after the learned potential's quench.", "known_error": "It was about 4% under the measured density in 32 chalcogenide glasses and films.", "g_per_cm3": 5.8}, "thermal_conductivity": {"method": "Calculated by the harmonic theory of Allen and Feldman, in r²SCAN+rVV10 without spin, by our plane-wave PAW DFT code. That relaxed the cell's atoms again at its volume, to 0.003 eV/Å, and found its force constants by perturbation theory, at 420 eV and Γ. They were interpolated to 4×4×4 wavevectors. The long-ranged forces of the Born charges are left out in this cell, where the filled and empty levels at that k-point, which may be a defect's, lie within 0.5 eV, and the levels there are smeared by 0.05 eV. A mode's diffusivity sums its couplings to the others by the heat flux, and we gave that sum's delta function a Gaussian's standard deviation of 0.33 meV, which is four spacings of the lower half of the modes. The modes have Bose–Einstein statistics, and the structure is frozen at every temperature. Anharmonicity, the long free paths of sound waves, any electrons' heat and a film's interfaces are left out.", "known_error": "It usually reads low, and it failed its check on changes. For about 35 chalcogenide glasses and films at room temperature, it gave a median of about 0.75 of the measured value, and 0.6 to 1.15 for eight in ten. Most bulk selenides read about 0.7, as did Ge₂Sb₂Te₅, the best-measured film, while one laboratory's films and two Te-rich glasses mostly read high. It followed the changes among bulk Ge–Ga–Se glasses, but among like tellurides it did worse than assuming none. Other temperatures are unchecked, and many such glasses soften or crystallise below 600 K.", "cautions": ["Some of these results are doubtful; see the notes after them."], "at_300_k_w_per_m_k": 0.159, "along_x_y_and_z_at_300_k_w_per_m_k": [0.171, 0.151, 0.156], "by_temperature_w_per_m_k": {"100 K": 0.149, "150 K": 0.155, "200 K": 0.158, "250 K": 0.159, "300 K": 0.159, "400 K": 0.16, "500 K": 0.16, "600 K": 0.161}, "notes_on_the_results": {"cautions": ["In this cell, some interpolated modes away from Γ are imaginary, and are left out.", "In this cell, halving or doubling the Gaussian changes the value at 300 K by 11%.", "In this cell, halving or doubling the Gaussian changes the value at 100 K by 12%."]}}, "notes_on_the_results": {"remarks": ["1 of the 6 melts showed Bragg peaks at first, and ended amorphous only when cooled again, faster."]}, "run_times": ["r²SCAN+rVV10 relaxation, perturbation theory and Allen–Feldman sums in our DFT code (100 atoms): 3,650 s on 16 vCPUs (AMD EPYC)."]}